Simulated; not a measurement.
{"formula": "FeNi4Pd", "space_group": "C2/m", "property": "relaxed structure and formation energy", "method": {"name": "r²SCAN", "program": "dft", "known_error": "On magnetic metals in our tests, it missed measured formation enthalpies by 0.08 eV per atom and volumes by 2% on average. Its competing phases and elements may have used any of our builds. Put on one zero, their energies agreed within 0.13 meV per atom in nine of ten, but about one magnetic run in fifty ended in another state."}, "notes": ["A learned potential took the relaxation's first steps, and DFT finished it. No distortion of lower symmetry was looked for, except any that an order of spins or orbitals brings, so the crystal may be unstable against one.", "The hull is built from a list of measured and predicted phases of these elements, in the same method. Most of those were relaxed by a learned potential and then loosely by DFT, which in a few left the potential's cell as it was.", "In our tests the cohesive energies of 22 transition metals missed by 0.4 eV per atom on average, and a compound carries its elements' errors in proportion.", "The states at the Fermi level are averaged over about 0.1 eV.", "A label such as Ni1 counts that element's sites, in the structure's order.", "The formation energy is relative to ferromagnetic bcc Fe, ferromagnetic fcc Ni and fcc Pd (ferromagnetic in r²SCAN, unlike the real metal; the moments lower that metal by about 10 meV per Pd atom).", "Our list of phases has no other structure of this formula, so none was compared.", "r²SCAN puts the magnetic metals Cr, Fe and Co too low in energy beside many of their compounds, so one that has been made can seem unstable, most of all where that element is among its competing phases. In our tests, the formation energies of CoSb, Co₂P, Zr₂Co, HfCo₂, FeGe, FeSi and Cr₃Si lay about 0.1 to 0.2 eV per atom above measured ones, but those of Pt's alloys with Cr or Fe (CrPt₃, FePt, FePt₃ and Fe₃Pt) lay about as far below.", "r²SCAN can give a metal moments that are too large, or that the real one lacks, and can choose the wrong order."], "structure": {"cell": {"a": 8.023, "b": 3.566, "c": 5.114, "beta": 108.72}, "sites": [["Fe", "2a", 0, 0, 0], ["Ni", "4i", 0.3277, 0, 0.1583], ["Ni", "4i", 0.336, 0, 0.6775], ["Pd", "2c", 0, 0, 0.5]], "relaxed_in": "r²SCAN", "before_relaxation": {"source": "a calculated one from the Alexandria database", "space_group": "C2/m", "cell": {"a": 8.094, "b": 3.589, "c": 5.17, "beta": 108.53}, "sites": [["Fe", "2a", 0, 0, 0], ["Ni", "4i", 0.328, 0, 0.1584], ["Ni", "4i", 0.336, 0, 0.6791], ["Pd", "2c", 0, 0, 0.5]]}}, "values": {"formation_energy_eV_per_atom": -0.049, "energy_above_hull_meV_per_atom": 51, "cohesive_energy_eV_per_atom": 4.61, "band_gap_eV": 0.0, "states_at_fermi_level_per_eV_per_atom": 0.69, "unenhanced_sommerfeld_coefficient_mJ_per_K2_per_mol_of_atoms": 1.62, "density_g_per_cm3": 9.52, "volume_Å3_per_atom": 11.55, "magnetic_order": "ferromagnetic", "kind_of_order_is_decided_in_this_method": true, "net_moment_μB_per_formula_unit": 6.3, "dimensions_of_bonding": 3, "is_polar": false, "nearest_neighbours_Å": {"Ni–Ni": 2.46, "Fe–Ni": 2.49, "Ni–Pd": 2.55}, "neighbours": {"Fe": "10 Ni (2 at 2.49, 4 at 2.50 and 4 at 2.54 Å) and 2 Pd at 2.56 Å [cuboctahedron]", "Ni1": "7 Ni at 2.46 to 2.63 Å, 3 Fe (1 at 2.49 and 2 at 2.54 Å) and 2 Pd at 2.57 Å [cuboctahedron]", "Ni2": "7 Ni at 2.48 to 2.63 Å, 2 Fe at 2.50 Å and 3 Pd at 2.55 Å [cuboctahedron]", "Pd": "10 Ni (6 at 2.55 and 4 at 2.57 Å) and 2 Fe at 2.56 Å [cuboctahedron]"}, "shortest_distances_of_other_pairs_Å": {"Fe–Fe": 3.57, "Pd–Pd": 3.57}, "lowest_mixture_of_other_formulas": [{"formula": "FeNi8", "space_group": "I4/mmm", "share_of_atoms": 0.45, "formation_energy_eV_per_atom": -0.06, "structure_is_from": "Alexandria"}, {"formula": "FeNi3", "space_group": "Pm-3m", "share_of_atoms": 0.3, "formation_energy_eV_per_atom": -0.13, "structure_is_from": "the Materials Project"}, {"formula": "FeNiPd4", "space_group": "Cmmm", "share_of_atoms": 0.25, "formation_energy_eV_per_atom": -0.137, "structure_is_by_analogy": true}], "energy_above_that_mixture_meV_per_atom": 51}, "run_times": {"relaxation_and_ground_state": ["The learned potential PET-OMat, first guess at the structure, which DFT may not use (6 atoms): 7 s on 4 vCPUs (AMD EPYC).", "r²SCAN single point, 7 runs (6 atoms): from 11 s (480 k-points, light settings) to 28 s (720 k-points, spin-polarised, light settings) on 4 vCPUs (AMD EPYC), summing to 2.2 min.", "r²SCAN single point, 9 runs (spin-polarised): from 9 s (12 atoms, 240 k-points, light settings) to 76 s (24 atoms, 180 k-points, light settings) on 16 vCPUs, summing to 4.6 min.", "r²SCAN relaxation, 4 runs (spin-polarised): from 17 s (6 atoms, 576 k-points, 6 steps) to 47 s (12 atoms, 315 k-points, 7 steps) on 16 vCPUs (AMD EPYC), summing to 2.2 min.", "r²SCAN single point with band energies, 2 runs (6 atoms, 1,200 k-points, bands at 430 k-points, spin-polarised): 27 to 30 s each on 16 vCPUs (AMD EPYC).", "Together these used 2.2 vCPU-hours."]}}